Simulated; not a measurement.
{"formula": "CaGeO3", "space_group": "Pnma", "property": "the elastic constants, and the bulk, shear and Young's moduli", "method": {"name": "small strains, starting from the crystal as relaxed in SCAN", "program": "VASP 6.6.1", "run_in": "SCAN", "as_run": ["VASP strained the relaxed crystal, in SCAN."], "in_general": "The cell is strained slightly along each independent direction, its atoms are relaxed, and the elastic constants are read from the stresses, in the ground state's own method and magnetic order. The moduli are Hill's means for a dense polycrystal at 0 K. They say how a perfect crystal gives at first, and nothing of when it yields or breaks. Our DFT code, VASP or ABINIT gives the forces and stresses, and our own scripts fit the constants to them. Outside our DFT code they also relax the atoms, and they correct VASP's stress for its cutoff."}, "notes": ["VASP strained the relaxed crystal, in SCAN."], "values": {"bulk_modulus_in_GPa": 194, "shear_modulus_in_GPa": 115, "Young's_modulus_in_GPa": 289}, "structure": {"cell": {"a": 5.289, "b": 7.452, "c": 5.26}, "sites": [["Ca", "4c", 0.0368, 0.25, 0.4926], ["Ge", "4a", 0, 0, 0], ["O", "4c", 0.4867, 0.25, 0.5699], ["O", "8d", 0.2133, 0.5363, 0.7121]], "relaxed_in": "SCAN", "starting_structure": "a calculated one from the Materials Project"}, "notes_on_the_results": {"notes": ["Elastic constants in GPa (atoms relaxed under strains of about 1%, x along a and y in the plane of a and b): C₁₁ = 331, C₁₂ = 120, C₁₃ = 113, C₂₂ = 327, C₂₃ = 140, C₃₃ = 342, C₄₄ = 131, C₅₅ = 97.0, C₆₆ = 147.", "A polycrystal, by Hill's mean: bulk modulus 194 GPa, shear modulus 115 GPa, Young's modulus 289 GPa, Poisson's ratio 0.25."]}, "run_times": {"this_calculation": ["The learned potential PET-OMat, finite-difference Hessian to precondition DFT's relaxation, 7 runs (20 atoms): 10 to 13 s each on 4 vCPUs (Intel Xeon), summing to 86 s.", "VASP, SCAN relaxation in a fixed cell for the elastic constants, 7 runs (20 atoms, 96 k-points): from 6.9 min (2 steps) to 14 min (3 steps) on 16 vCPUs, summing to 82 min.", "Together these used 22 vCPU-hours."]}}